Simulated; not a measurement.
{"subject": "Diffusion of one Cr adatom on Au(111)", "series": ["Adatoms on Au(111), in which the adatom changes", "Cr adatoms on metals' close-packed faces, in which the substrate's metal changes"], "substrate": "The cell has Au₆₄ and one adatom, in 11.60 × 11.60 Å at 60°, and is 22.6 Å high. It was cut from the fcc crystal (a = 4.101 Å in r²SCAN+rVV10), with close-packed rows along x, and its lowest 32 atoms are held. The clean slab was relaxed in each semilocal method, also from one random shake, which found nothing lower by over 0.02 eV. No other reconstruction was tried, whatever the real face does.", "method": {"r²SCAN+rVV10": "Plane-wave PAW in the DFT code, with a cutoff of 510 eV (the middle of a smooth one), 3 × 3 k-points centred on Γ, Gaussian smearing of 0.15 eV extrapolated to zero, and a dipole correction. Spin is collinear, with a free moment. Each site and saddle is converged to 0.03 eV/Å on DFT's own forces, and each saddle's DFT curvature along its path is negative or nearly zero, unless a doubt says otherwise. Forces had an SCF tolerance of 1e-6 eV an atom, which is looser than the default. Each energy had the default, and the program's search for lower electronic states.", "PBEsol": "Converged in the same way at its own lattice constant (-0.4%), with a cutoff of 420 eV. Its points began at r²SCAN+rVV10's, and it had no search of its own for other sites or paths.", "RPBE": "Converged in the same way at its own lattice constant (+2.4%), with a cutoff of 420 eV. Its points began at r²SCAN+rVV10's, and it had no search of its own for other sites or paths.", "search": "The learned potential PET-OMat-S v1.0.0, corrected to this case's 14 r²SCAN+rVV10 points, proposed the structures. From 6 unlike places it found 2 sites and traced 1 path between sites, and 4 exchanges with one surface atom, of which DFT followed the lowest if it came within about 0.6 eV of the hops. Every energy here is DFT's, but which sites a saddle joins, and the stability of each point in other directions, rest on that corrected potential. An exchange that DFT didn't follow can still end far below the adatom's lowest site.", "left_out": "The energies have no zero-point or thermal part, and no spin–orbit coupling. The cell is neutral, and the surface has no defects but those named."}, "known_errors": ["Against 87 measured barriers on flat faces, mostly of metals, r²SCAN+rVV10's median error is 26% (0.08 eV), more often too high than too low, which misses our mark of 20%. Between cases that share an adatom or a substrate and differ by over 0.1 eV, it has the right order in 169 of 186 pairs, with a mean error of 47% of the mean difference. The measurements have errors too, and those of different laboratories sometimes differ severalfold. On the 67 that all three have, the median errors are 25% in r²SCAN+rVV10, 26% in PBEsol and 19% in RPBE.", "Against 26 measured adsorption energies of metal atoms, nearly all on metals, r²SCAN+rVV10's median error is 26% (0.53 eV; always guessing the measured median gives 15%), and it binds too strongly in 21. That misses our mark of 10%.", "A harder search from other starts, begun on another potential, was made for 24 random cases of this sort. It changed none of 31 barriers by over 0.03 eV, and 2 more had a value in only one of the searches. Rearranged structures are only met by chance, and it met one over 0.1 eV below the usual search's lowest in 1 of those cases. In one its lowest site was 1.6 eV (20%) higher.", "In 15 random cases on flat metals, two more layers with a finer k-mesh and more vacuum changed barriers by a mean of 0.01 eV (2% of their mean size) and at most 0.03 eV, and adsorption energies by a mean of 0.04 eV (1% or less of their mean size) and at most 0.14 eV. In 1 case the larger cell gave no barrier. In one more the two cells' lowest sites were unlike structures, 2.8 eV apart.", "In 11 random cases on flat metals, a wider cell changed barriers by a mean of 0.01 eV (3% of their mean size) and at most 0.07 eV, and adsorption energies by a mean of 0.04 eV (1% of their mean size) and at most 0.11 eV. In one more the two cells' lowest sites were unlike structures, 1.1 eV apart."], "meanings": "An adsorption energy is from the clean slab and the free atom, and is negative where the atom binds. A barrier for hopping is the highest saddle on the lowest route that was found from the adatom's lowest site to a copy of it, less that site's energy. A structure counts as rearranged, and not as a site, if an atom of the slab has left its place, or if the adatom lies over 2 Å below where it would touch the slab from above (by covalent radii).", "energies_eV": {"barrier for hopping, in the easiest direction": {"r²SCAN+rVV10": 0.065, "PBEsol": 0.077, "RPBE": 0.046}, "adsorption energy": {"r²SCAN+rVV10": -2.482, "PBEsol": -2.689, "RPBE": -1.986}}, "agreement_between_methods": ["The barrier for hopping spans 0.031 eV among these 3 methods, or 49% of their mean size.", "The adsorption energy spans 0.703 eV among these 3 methods, or 29% of their mean size.", "They agree on the sign of each energy that more than one of them gives."], "rates_per_second": {"about": "At 25, 100, 250 and 400 °C, for crossing one copy of that saddle from the site that its barrier counts from, by transition-state theory with no tunnelling or recrossing. Every method takes r²SCAN+rVV10's prefactors, which treat the adatom alone, on a held slab, as a quantum harmonic oscillator. The prefactors haven't been checked against measurements, and an error of 0.1 eV in a barrier changes a rate 49-fold at 25 °C and 5.6-fold at 400 °C.", "hopping, in the easiest direction": {"prefactor": "2.2e12, 2.2e12, 2.2e12, 2.2e12 (from vibrations of 3.0, 3.0 and 5.4 THz at the site, and 4.1 and 5.4 THz across the saddle)", "note": "The barrier is under 3 kT from 25 °C in r²SCAN+rVV10, PBEsol and RPBE. The motion is then no longer by separate hops, and the rate is only a scale.", "r²SCAN+rVV10": "1.8e11, 2.9e11, 5.2e11, 7.2e11", "PBEsol": "1.1e11, 2.0e11, 4.0e11, 5.8e11", "RPBE": "3.7e11, 5.3e11, 7.9e11, 9.9e11", "fastest_over_slowest": "3.3, 2.6, 2, 1.7"}}, "routes_in_r²SCAN+rVV10": {"barrier for hopping, in the easiest direction": "Routes of this height span the whole plane. On the corrected potential one of them has 2 moves, of 1.7 and 1.7 Å, and advances by (1.4, 2.5) Å."}, "sites_and_saddles_in_r²SCAN+rVV10": {"lowest site": {"place": "an fcc hollow (above no atom of the second layer)", "nearest_neighbours_A": "3 Au at 2.65", "height_over_the_clean_slab's_outermost_atom_A": 1.99, "most_displaced_atom_of_the_slab": "Au, by 0.08 Å", "adatom's_Bader_charge_e": 0.76, "adatom's_Hirshfeld_moment_muB": 4.53, "cell's_moment_muB": 4.73, "change_in_the_work_function_eV": -0.8, "atoms_around_the_adatom_A": "Cr 0.00 0.00 0.00; Au -1.51 -0.88 -1.99; Au 0.01 1.75 -1.99; Au 1.52 -0.88 -1.99; Au -2.89 1.67 -1.98; Au 0.00 -3.35 -1.98; Au 2.90 1.67 -1.98"}, "saddle of the hop": {"energy_over_the_lowest_site_eV": 0.065, "place": "a bridge", "nearest_neighbours_A": "2 Au at 2.59, 1 Au at 2.97, 1 Au at 3.09", "height_over_the_clean_slab's_outermost_atom_A": 1.95, "most_displaced_atom_of_the_slab": "Au, by 0.19 Å", "adatom's_Bader_charge_e": 0.76, "adatom's_Hirshfeld_moment_muB": 4.53, "cell's_moment_muB": 4.71, "change_in_the_work_function_eV": -0.76, "adatom's_rough_share_of_the_motion_along_the_path": 0.94, "atoms_around_the_adatom_A": "Cr 0.00 0.00 0.00; Au -0.74 -1.45 -2.02; Au 0.88 1.36 -2.02; Au -2.02 1.17 -1.84; Au 2.15 -1.24 -1.84; Au -0.67 3.77 -1.95; Au -3.60 -1.30 -1.95"}, "other site 1": {"energy_over_the_lowest_site_eV": 0.021, "place": "an hcp hollow (above an atom of the second layer)", "nearest_neighbours_A": "3 Au at 2.66", "height_over_the_clean_slab's_outermost_atom_A": 2.0, "most_displaced_atom_of_the_slab": "Au, by 0.08 Å", "adatom's_Bader_charge_e": 0.75, "adatom's_Hirshfeld_moment_muB": 4.54, "cell's_moment_muB": 4.72, "change_in_the_work_function_eV": -0.79, "atoms_around_the_adatom_A": "Cr 0.00 0.00 0.00; Au -1.52 0.88 -2.00; Au 1.52 0.88 -1.99; Au 0.00 -1.75 -2.00; Au 0.00 3.35 -1.98; Au -2.90 -1.68 -1.98; Au 2.90 -1.68 -1.98"}}, "clean_surface": {"work_function_eV": {"r²SCAN+rVV10": 5.18, "PBEsol": 5.23, "RPBE": 4.95}, "top_layer's_d_band_centre_from_the_Fermi_level_eV": {"r²SCAN+rVV10": {"Au": -3.71}}}, "free_atom": {"moment_muB": {"r²SCAN+rVV10": 6.0, "PBEsol": 6.0, "RPBE": 6.0}}, "run_times": ["r²SCAN+rVV10 relaxation of a bulk metal in the DFT code (1 atoms): 8 s on 8 vCPUs (AMD EPYC).", "r²SCAN+rVV10 relaxation of a clean slab (64 atoms): 400 s on 16 vCPUs (AMD EPYC).", "search for sites and paths on the learned potential PET-OMat-S v1.0.0 (65 atoms): 145 s on 8 vCPUs (AMD EPYC).", "r²SCAN+rVV10 single points that steer the search in the DFT code, 5 runs (65 atoms): 16 to 21 s each on one H100.", "search for sites and paths on the learned potential PET-OMat-S v1.0.0, corrected to the DFT points so far, 2 runs (65 atoms): 125 to 137 s each on 8 vCPUs (AMD EPYC).", "r²SCAN+rVV10 points that settle a minimum, and its search for lower states, in the DFT code, 2 runs (65 atoms): 40 to 71 s each on one H100.", "r²SCAN+rVV10 points that settle a saddle, and its search for lower states, in the DFT code (65 atoms): 43 s on one H100.", "r²SCAN+rVV10 single point of a clean slab, with the search for lower states, in the DFT code (64 atoms): 573 s on 16 vCPUs (AMD EPYC).", "r²SCAN+rVV10 states of a free atom in the DFT code (1 atoms): 31 s on 8 vCPUs (AMD EPYC).", "r²SCAN+rVV10 single points for the adatom's vibrations in the DFT code, 2 runs (65 atoms): 38 to 39 s each on one H100.", "PBEsol relaxation of a bulk metal in the DFT code (1 atoms): 7 s on 8 vCPUs (AMD EPYC).", "PBEsol relaxation of a clean slab, 2 runs (64 atoms): 18 to 185 s each on 16 vCPUs (AMD EPYC).", "PBEsol single point of a clean slab, with the search for lower states, in the DFT code (64 atoms): 193 s on 16 vCPUs (AMD EPYC).", "PBEsol states of a free atom in the DFT code (1 atoms): 10 s on 8 vCPUs (AMD EPYC).", "PBEsol points that settle a minimum, and its search for lower states, in the DFT code, 2 runs (65 atoms): 23 to 27 s each on one H100.", "PBEsol points that settle a saddle, and its search for lower states, in the DFT code (65 atoms): 30 s on one H100.", "RPBE relaxation of a bulk metal in the DFT code (1 atoms): 7 s on 8 vCPUs (AMD EPYC).", "RPBE relaxation of a clean slab, 2 runs (64 atoms): 19 to 195 s each on 16 vCPUs (AMD EPYC).", "RPBE single point of a clean slab, with the search for lower states, in the DFT code (64 atoms): 187 s on 16 vCPUs (AMD EPYC).", "RPBE states of a free atom in the DFT code (1 atoms): 10 s on 8 vCPUs (AMD EPYC).", "RPBE points that settle a minimum, and its search for lower states, in the DFT code, 2 runs (65 atoms): 25 to 37 s each on one H100.", "RPBE points that settle a saddle, and its search for lower states, in the DFT code (65 atoms): 36 s on one H100."]}